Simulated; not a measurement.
{"material": "amorphous As₃₄S₃₄Se₃₂", "nominal_atomic_percent": {"As": 34.0, "S": 34.0, "Se": 32.0}, "how_its_cells_were_made": "A learned potential (a NEP) cooled 6 melts of about 100 atoms (starting temperature 1200 K) at 0.7 K/ps, under 0.3 GPa, and another, PET-MAD, annealed them. VASP, in r²SCAN+rVV10 without spin, then relaxed each glass's atoms and volume at 0 K. The melts were cooled under a load, which was chosen to bring six trial glasses near their measured densities. So fast a quench leaves more disorder than a real glass has, and the composition may really crystallise or unmix.", "cells": 6, "density": {"method": "The volume that VASP's r²SCAN+rVV10 gave after the learned potential's quench.", "known_error": "It was about 4% under the measured density in 32 chalcogenide glasses and films.", "g_per_cm3": 3.68}, "thermal_conductivity": {"method": "Calculated by the harmonic theory of Allen and Feldman, in r²SCAN+rVV10 without spin, by our plane-wave PAW DFT code. That relaxed each cell's atoms again at its volume, to 0.003 eV/Å, and found its force constants by perturbation theory, at 300 eV and Γ. They were interpolated to 4×4×4 wavevectors, with the long-ranged forces of the Born charges. Those forces are left out in cell 4, where the filled and empty levels at that k-point, which may be a defect's, lie within 0.5 eV, and the levels there are smeared by 0.05 eV. A mode's diffusivity sums its couplings to the others by the heat flux, and we gave that sum's delta function a Gaussian's standard deviation of 0.47 to 0.49 meV, which is four spacings of the lower half of the modes. The modes have Bose–Einstein statistics, and the structure is frozen at every temperature. Anharmonicity, the long free paths of sound waves, any electrons' heat and a film's interfaces are left out.", "known_error": "It usually reads low, and it failed its check on changes. For about 35 chalcogenide glasses and films at room temperature, it gave a median of about 0.75 of the measured value, and 0.6 to 1.15 for eight in ten. Most bulk selenides read about 0.7, as did Ge₂Sb₂Te₅, the best-measured film, while one laboratory's films and two Te-rich glasses mostly read high. It followed the changes among bulk Ge–Ga–Se glasses, but among like tellurides it did worse than assuming none. Other temperatures are unchecked, and many such glasses soften or crystallise below 600 K.", "numerical_tests": "In tests on about ten chalcogenide cells, another k-point moved the value at 300 K by up to 4%, and the recommended 500 eV by about 1% at most. Leaving out the Born charges' forces lowered it by 2 to 6%. VASP's force constants, with our own sum, gave 7% more in one cell. Twice the atoms moved GeSe₂'s by −1 ± 3%.", "cautions": ["Some of these results are doubtful; see the notes after them."], "at_300_k_w_per_m_k": 0.155, "its_standard_error_over_the_cells": 0.003, "by_cell_at_300_k_w_per_m_k": {"1": 0.152, "2": 0.153, "3": 0.17, "4": 0.155, "5": 0.147, "6": 0.152}, "thermal_diffusivity_at_300_k_mm2_per_s": 0.112, "by_temperature_w_per_m_k": {"100 K": 0.138, "150 K": 0.147, "200 K": 0.151, "250 K": 0.154, "300 K": 0.155, "400 K": 0.156, "500 K": 0.157, "600 K": 0.157}, "notes_on_the_results": {"cautions": ["In cells 3, 4, 5 and 6, some interpolated modes away from Γ are imaginary, and are left out."]}}, "minimum_thermal_conductivity": {"method": "Cahill and Pohl's formula, for comparison, with the speeds of sound from Voigt's averages of VASP's r²SCAN+rVV10 elastic constants. For those a learned potential proposed how the ions follow a strain.", "known_error": "It reads high. For about 35 chalcogenides, the value at 300 K was a median 1.3 times the measured one, and 1.1 to 2.1 for eight in ten. Such cells' Young's moduli average about 14% under the measured ones, so the speeds are probably a little low.", "longitudinal_and_transverse_speeds_km_per_s": [2.33, 1.21], "at_300_k_w_per_m_k": 0.28, "at_high_temperature_w_per_m_k": 0.29}, "thermodynamics": {"method": "Our harmonic sums over the same r²SCAN+rVV10 modes of our DFT code, at constant volume.", "known_error": "They weren't checked against measurements. They leave out anharmonicity, expansion, the glass transition and the configurational entropy.", "heat_capacity_j_per_g_k": {"100 K": 0.253, "150 K": 0.311, "200 K": 0.344, "250 K": 0.363, "300 K": 0.374, "400 K": 0.387, "500 K": 0.393, "600 K": 0.396}, "vibrational_entropy_at_300_k_j_per_k_and_mole_of_atoms": 37.9, "zero_point_energy_mev_per_atom": 32.1}, "vibrations": {"method": "Our sums over the same harmonic r²SCAN+rVV10 modes and Allen–Feldman diffusivities of our DFT code, with the cells pooled. A participation ratio is 1 where all atoms share a mode's energy equally.", "known_error": "They weren't checked against measurements. In four cells of various glasses, VASP's wavenumbers agreed within about 5 cm⁻¹ (root mean square). So small a cell describes the lowest band poorly, and overstates a localised mode's participation ratio.", "columns": ["per cent of the modes", "their mean diffusivity in mm²/s", "per cent of the conductivity at 300 K", "their mean participation ratio at Γ", "per cent of the infrared intensity at Γ, by the Born charges of cells 1, 2, 3, 5 and 6"], "by_wavenumber_per_cm": {"0 to 50": [14.9, 0.314, 44.9, 0.44, 1.0], "50 to 100": [21.3, 0.168, 34.0, 0.43, 4.4], "100 to 150": [15.6, 0.081, 11.8, 0.31, 5.0], "150 to 200": [9.5, 0.028, 2.4, 0.14, 7.0], "200 to 250": [10.7, 0.027, 2.6, 0.1, 24.6], "250 to 300": [8.3, 0.018, 1.3, 0.08, 18.3], "300 to 350": [9.4, 0.028, 2.1, 0.09, 26.3], "350 to 400": [9.3, 0.015, 1.0, 0.07, 12.2], "400 to 450": [0.4, 0.0, 0.0, 0.02, 0.2], "450 to 500": [0.6, 0.002, 0.0, 0.03, 1.1], "500 to 550": [0.1, 0.0, 0.0, 0.02, 0.0]}}, "dielectric_response": {"method": "Perturbation theory in r²SCAN+rVV10 by our DFT code, on one shifted k-point, with the ions' part from the harmonic modes at Γ. One soft mode can dominate that part in a cell, so these are medians over cells 1, 2, 3, 5 and 6.", "known_error": "These weren't checked against measurements, and defect levels in a quenched cell's gap can inflate them. In 99 chalcogenide cells the electronic constant was a median 6% above that of a method in VASP, and the static one 9%.", "electronic_dielectric_constant": 6.86, "static_dielectric_constant": 11.0, "mean_born_charges_e": {"As": 1.9, "S": -1.16, "Se": -0.79}}, "run_times": ["r²SCAN+rVV10 relaxation, perturbation theory with a field and Allen–Feldman sums in our DFT code, 5 runs (100 atoms): 768 to 1,190 s each on 16 vCPUs (AMD EPYC).", "r²SCAN+rVV10 relaxation, perturbation theory and Allen–Feldman sums in our DFT code (100 atoms): 830 s on 16 vCPUs (AMD EPYC)."]}